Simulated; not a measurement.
{"formula": "Ca2LaVN4", "space_group": "Pmn2_1", "property": "electronic permittivity and Born charges", "method": {"name": "HSE06 perturbation theory, with the ions held, on the structure from r²SCAN", "program": "dft", "known_error": "In our tests of HSE06 on 19 crystals without moments, the electronic permittivity was typically 2% from the measured one, and at worst 35% too low."}, "notes": ["The indices and the reflectance, at normal incidence, hold well below the gap and above the vibrations, and the polarisability is by Clausius and Mossotti's relation. A single permittivity is a mean over directions, and the single index and the reflectance follow from the mean electronic permittivity. The principal indices are listed lowest first, and the birefringence is their spread.", "Tensors have x along a and y in the plane of a and b, and a Born tensor is that of the atom at its site's listed position, with a row for each direction of the field. An element's sites are numbered in the structure's order.", "The structure's stability wasn't tested in HSE06.", "The remaining notes are on the crystal's structure and ground state.", "The gap in r²SCAN is typically 20 to 30% too narrow, by our tests."], "values": {"electronic_permittivity": 5.4, "refractive_index": 2.32, "principal_refractive_indices": [2.246, 2.323, 2.4], "birefringence": 0.153, "reflectance_below_the_gap": 0.159, "electronic_polarisability_Å3_per_formula_unit": 18.8, "electronic_permittivity_tensor": [[5.76, 0, 0], [0, 5.05, 0], [0, 0, 5.4]], "born_charges_e": [{"site": "Ca", "mean": 2.32, "tensor": [[2.02, 0.33, -0.02], [0.01, 2.63, 0.01], [-0.35, -0.21, 2.32]]}, {"site": "La", "mean": 3.87, "tensor": [[4.54, 0, 0], [0, 3.1, -0.12], [0, -1.04, 3.95]]}, {"site": "V", "mean": 3.35, "tensor": [[4.27, 0, 0], [0, 2.58, -0.36], [0, 0.06, 3.2]]}, {"site": "N1", "mean": -2.75, "tensor": [[-1.73, 0, 0], [0, -3.57, -0.33], [0, -0.73, -2.97]]}, {"site": "N2", "mean": -2.83, "tensor": [[-1.69, 0, 0], [0, -2.12, 0.2], [0, 0.49, -4.69]]}, {"site": "N3", "mean": -3.14, "tensor": [[-4.73, -0.78, 0.53], [-0.62, -2.62, 0.33], [0.85, 0.38, -2.07]]}]}, "structure": {"cell": {"a": 7.384, "b": 6.689, "c": 5.369}, "sites": [["Ca", "4b", 0.2435, 0.1618, 0], ["La", "2a", 0, 0.3708, 0.498], ["V", "2a", 0, 0.6851, 0.0347], ["N", "2a", 0, 0.4117, 0.979], ["N", "2a", 0, 0.6952, 0.3654], ["N", "4b", 0.2119, 0.8107, 0.9446]], "relaxed_in": "r²SCAN", "starting_structure": "a calculated one from the Alexandria database"}, "ground_state": {"method": "r²SCAN", "program": "dft", "energy_above_hull_meV_per_atom": 54, "magnetic_order": "none"}, "run_times": {"this_property": ["HSE06 single point (16 atoms, 16 k-points): 19 s on 16 vCPUs (Intel Xeon).", "HSE06 DFPT permittivity and Born charges with their ground state (16 atoms, 16 k-points, further k-points of its own for the field's response): 46 s on 16 vCPUs (AMD EPYC).", "Together these used 17 vCPU-minutes."]}}